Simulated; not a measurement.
{"formula": "NbV3Mn4", "space_group": "Pmmm", "property": "orbital make-up of the electronic states", "method": {"name": "r²SCAN, with Löwdin's projections of the states", "program": "our DFT code", "known_error": "In our tests on 61 crystals, our DFT code and VASP agreed within 0.05 eV on a centre and 1 point on a share nine times in ten, but another choice of orbitals often changes a share by 10 to 60% of itself, and typically moves a centre by 0.1 eV, or by 0.3 for an early metal's d and 0.7 for a metal's p."}, "notes": ["Our DFT code projects the states on free atoms' orbitals, made orthogonal by Löwdin's method, and our own script averages over energy, so counts and shares are approximate.", "A shell's centre is the mean energy of the middle 80% of its filled states, over all its element's atoms, and its marks are the means around their 10% and 90% points. Its count includes its share of the bonds, so a formally empty shell has one too.", "Energies are from the Fermi level, and states are counted down to −12 eV, or −17 for Nb 4d and V 3d. A shell may have gaps between its marks, so its centre is a mean and needn't be a level. Weight in a distant band can pull a mark far out, and the centre too.", "Densities of states are of both spins, and are converged to about 5%, except beside narrow peaks and in dips. Those at the Fermi level are averaged over about 0.1 eV, so beside a steep edge they take in its tail.", "The rest of the states lies in shells that aren't named, such as most elements' outer s, or in no orbital, as between the atoms. Most metals' empty p shells aren't projected on, so their neighbours' counts and shares take in part of that weight.", "The remaining notes are on the crystal's structure and ground state.", "r²SCAN can give a metal moments that are too large, or that the real one lacks, and can choose the wrong order.", "r²SCAN's large moments on V made several metals' volumes over 5% too large in our tests."], "values": {"filled_shells": {"Nb 4d": {"electrons_per_atom": 4.4, "centre_eV": -2.58, "lower_mark_eV": -4.3, "upper_mark_eV": -0.6}, "V 3d": {"electrons_per_atom": 3.9, "centre_eV": -1.91, "lower_mark_eV": -3.6, "upper_mark_eV": -0.6}, "Mn 3d": {"electrons_per_atom": 5.8, "centre_eV": -2.41, "lower_mark_eV": -3.7, "upper_mark_eV": -0.9}}, "states_at_the_fermi_level_per_eV_per_atom": 0.59, "mean_states_per_eV_per_atom_in_ranges_from_the_fermi_level": {"−1.5 to 0 eV": 1.01, "−0.3 to 0 eV": 0.56, "0 to 0.3 eV": 0.62, "0 to 1.5 eV": 0.82}, "shares_at_the_fermi_level_percent": {"Mn 3d": 37, "V 3d": 28, "Nb 4d": 14, "the rest": 21}, "states_at_the_fermi_level_per_eV_per_atom_of_its_element": {"Nb 4d": 0.67, "V 3d": 0.44, "Mn 3d": 0.43}}, "structure": {"cell": {"a": 3.013, "b": 4.271, "c": 8.6}, "sites": [["Nb", "1a", 0, 0, 0], ["V", "1c", 0, 0, 0.5], ["V", "2r", 0, 0.5, 0.2531], ["Mn", "1f", 0.5, 0.5, 0], ["Mn", "1h", 0.5, 0.5, 0.5], ["Mn", "2s", 0.5, 0, 0.2589]], "relaxed_in": "r²SCAN", "starting_structure": "a calculated one from the Alexandria database"}, "ground_state": {"method": "r²SCAN", "program": "our DFT code", "energy_above_hull_meV_per_atom": 47, "magnetic_order": "ferrimagnetic"}, "notes_on_the_results": {"notes": ["Within 1.5 eV of the Fermi level the density of states, per eV and atom and averaged over about 0.1 eV, is highest (1.73) at the upper end of that range. Within 1.5 eV of the Fermi level it is lowest (0.51) at +0.60 eV."]}, "run_times": {"this_property": ["Our DFT code, r²SCAN single point with density of states (8 atoms, 384 k-points, 2,640-point k-mesh for the density of states, spin-polarised): 46 s on 16 vCPUs (AMD EPYC)."]}}